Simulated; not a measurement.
{"title": "Selective deposition: binding and first reactions of C₆H₆ [benzene] on amorphous HfO₂ with 6.7 OH per nm²", "series": [{"series": "Selective deposition: C₆H₆ [benzene] on each surface", "what_changes": "the surface"}, {"series": "Selective deposition: each inhibitor on amorphous HfO₂ with 6.7 OH per nm²", "what_changes": "the inhibitor"}], "method": {"slab": "The slab was cut from a glass that the learned potential PET-MAD-S 1.6 quenched from the melt, and that r²SCAN+rVV10 relaxed to zero stress. Its lower part is held, and carries three split water molecules. That potential placed the water, and annealed the slab, and r²SCAN+rVV10 then chose among several forms. For this record DFT relaxed all but the 49 held atoms of the slab's 105 (Hf₂₈H₁₄O₆₃), in a periodic cell of 11.05 by 10.82 Å at 92° (1.19 nm²) that is 32.5 Å high.", "dft": "Plane-wave PAW DFT, with a cutoff of 540 eV (around which the plane waves fade out), the Γ point alone, Gaussian smearing of 0.01 eV and a dipole correction. Each gas is one molecule in a box, at the same cutoff. Structures were converged on r²SCAN+rVV10's own forces, to 0.03 eV/Å unless a doubt says otherwise, by our optimiser, in which a learned potential only chooses the next point. Each energy is then a single point with a search for lower electronic states, magnetic ones included. The values in HSE06-D3(BJ), optB88-vdW, rev-vdW-DF2 and ωB97M-V are such single points on r²SCAN+rVV10's structures, and not those methods' own minima or saddles.", "search_for_poses": "Poses of the whole molecule were proposed by the learned potential PET-MAD-S 1.6.0 and another learned potential, from 240 starts and by brief heating. DFT relaxed 6 of the lowest. The bound state is the lowest that stayed whole, of those and of the reactions' own starts, and a lower one may exist.", "search_for_reactions": "None of the sorts of reaction that we search suits this molecule and face, so only its binding was calculated. That doesn't show that it can't react.", "states": "All of these are r²SCAN+rVV10's, unless a key names another method. An atom's number is its place in the cell, and a bonded neighbour is any atom within about 1.3 times the sum of the covalent radii, which at a saddle can be a mere contact. An imaginary wavenumber is from DFT's curvature along a direction that the optimiser's model gave, so its size is a lower limit. A slab's gap and edges are those of the whole thin slab at its k-points, surface states and underside included, so they aren't the material's own. Where a molecule has no bound empty level, its LUMO is a state of its box. The dipole is the whole cell's, and is positive where its positive end is on top. Positions are those of the molecule and the atoms that hold it, with the vacuum along +z."}, "known_errors": ["This method's transition states missed our check against measurements: r²SCAN+rVV10 put 18 of 19, mostly of small molecules on silicon and metals, lower against the gas than experiments do, and was off by 0.38 eV on average (76% of their mean size, or 3.7 decades in a rate at 250 °C), and rev-vdW-DF2 by 0.30 eV (59%). A second check judged r²SCAN+rVV10's mean errors by pass marks that we fixed beforehand. Its measurements are mostly of small molecules, and its desorptions mostly of weakly bound ones, near 200 K. The 55 free-energy barriers to desorption from metals were 22% off, mostly too high, which passes, but is no better than guessing one value for all (rev-vdW-DF2 was 30% off, mostly too low, and misses). Without Au and Ag r²SCAN+rVV10's error is 32%, which would miss. The 31 on bare oxides and graphite were 18% off, which passes (rev-vdW-DF2 was 29% off, and misses). The 20 prefactors of desorption were 1.5 decades off, mostly too high, which only just passes, but is no better than guessing one value for all. The 16 free-energy barriers to a first reaction on metals were 26% off, mostly too low, which misses (rev-vdW-DF2 was 26% off, mostly too low, and misses). The 14 free-energy barriers to a layer's decomposition on metals were 51% off, mostly too high, which misses, and is no better than guessing one value for all (rev-vdW-DF2 was 50% off, and misses). The worst was four times too high, in a perfect layer that left its fragments no free site, and 3 more layers gave no value. The 10 chances that a precursor reacts at a collision were 4.2 decades off, too high in 8, which misses, and is no better than guessing one value for all (rev-vdW-DF2 was 4.0 decades off, too high in 8, and misses). About half of those references are our estimates from the dose that saturates a face, whereas the calculation is for its best site. The 12 chances that H₂ or CH₄ reacts at a collision with a metal were 1.6 decades off, too high in 12, which passes (rev-vdW-DF2 was 1.0 decades off, too high in 10, and passes). The 43 full layers' densities were 27% off, which misses. On metals the outcome was right for 42 of 43 molecules that react on heating, and 18 of 27 that leave whole, which misses. Another 5 of its slowest cases hadn't ended. No rate was checked for a precursor of Mo, Ru or Hf, on a native oxide, or for any precursor on a layer.", "In r²SCAN+rVV10, 39 bound states moved by 0.02 eV on average (1% of the binding), and by 0.2 eV at most. The tops of 34 fastest reactions moved by 0.11 eV (11% of the barrier): four were lower by 0.1 to 0.5 eV, and three were higher, the worst by 0.8 and 1.2 eV. Once a slower reaction's top fell by 0.5 eV, which made it the fastest. Both searches share their potentials and their rules for sites, so they can miss the same path.", "Outside the rates, energies are electronic ones, extrapolated to no smearing, with no zero-point, thermal or entropy terms and no spin–orbit coupling. They hold for this slab and coverage, and the slab's size wasn't varied for this case.", "The face is one ideal slab, without steps, defects or impurities other than any that its description names, and it carries one such molecule in each cell.", "These are calculated steps on ideal slabs, and no forecast of whether or where a film grows, even where the methods agree. A rule that we built on such steps called 22 of 50 published cases of selective deposition rightly (44%), where always saying “no selectivity” gets 25."], "doubts": ["This is one patch of 1.2 nm² of one glass, whose sites differ from each other and from other patches'."], "binding": {"value": {"quantity": "adsorption energy, which is negative where it binds. With its sign turned it's the barrier to desorption, if none lies in the way of adsorption", "eV": {"r²SCAN+rVV10": -0.73, "HSE06-D3(BJ)": -0.89, "optB88-vdW": -0.78, "rev-vdW-DF2": -0.59, "ωB97M-V": -0.77}, "agreement": "The slab's 5 methods with dispersion agree on the sign, and span 0.30 eV, or 41% of r²SCAN+rVV10's value."}, "relaxed_poses_above_the_lowest_in_r²SCAN+rVV10_eV": "0.00, 0.00, 0.00, 0.00, 0.01, 0.05. These are the relaxations' own energies, before any search for a lower magnetic state.", "held_by": "no bond or hydrogen bond, going by distances", "shortest_distances_Å": {"its C to the face's H": 2.27}, "states": {"the surface alone": {"bonded_neighbours_Å": {"Hf62": "O42 1.99, O78 2.00, O61 2.01, O80 2.12, O53 2.16, O54 2.20", "H99": "O72 0.96"}, "bader_charges_e": {"Hf62": 2.65, "H99": 0.59}, "gap_eV": {"r²SCAN+rVV10": 4.29, "HSE06-D3(BJ)": 5.31}, "band_edges_from_the_vacuum_eV": {"r²SCAN+rVV10": {"highest_filled": -5.69, "lowest_empty": -1.4}, "HSE06-D3(BJ)": {"highest_filled": -6.39, "lowest_empty": -1.07}}, "dipole_e_Å": 0.45}, "the free molecule": {"bonded_neighbours_Å": {"C106": "H112 1.08, C107 1.39, C111 1.39", "C110": "H116 1.08, C111 1.39, C109 1.39", "H112": "C106 1.08"}, "bader_charges_e": {"C106": -0.01, "C110": -0.01, "H112": 0.01}, "homo_lumo_gap_eV": {"r²SCAN+rVV10": 5.53, "HSE06-D3(BJ)": 6.27}}, "the bound molecule": {"bonded_neighbours_Å": {"Hf62": "O42 1.99, O61 2.00, O78 2.01, O80 2.13, O53 2.16, O54 2.20", "H99": "O72 0.97", "C106": "H112 1.08, C111 1.39, C107 1.39", "C110": "H116 1.09, C109 1.39, C111 1.39", "H112": "C106 1.08"}, "bader_charges_e": {"Hf62": 2.65, "H99": 0.59, "C106": -0.02, "C110": -0.06, "H112": 0.05, "sum over the atoms from the gas": 0.02}, "gap_eV": {"r²SCAN+rVV10": 4.06, "HSE06-D3(BJ)": 5.13}, "dipole_e_Å": 0.47}}, "vibrations": {"method": "r²SCAN+rVV10, harmonic, with imaginary wavenumbers written as negative", "moving_atoms": "C6H6", "zero_point_energy_less_the_reactants_eV": 0.02, "wavenumbers_per_cm": [3175, 3167, 3157, 3150, 3141, 3135, 1624, 1622, 1505, 1504, 1374, 1361, 1195, 1191, 1167, 1061, 1055, 1034, 1024, 1011, 1009, 992, 886, 872, 735, 702, 621, 617, 418, 416, 97, 82, 69, 53, 44, 26]}, "positions_Å": "O42 10.30 5.04 12.59; O53 10.97 3.16 14.22; O54 11.44 6.87 13.92; O61 8.29 4.71 14.79; Hf62 10.23 5.15 14.58; O72 5.11 2.85 17.56; O78 11.80 5.04 15.82; O80 9.47 6.84 15.63; H99 5.91 2.93 18.09; C106 9.44 4.05 18.03; C107 9.73 2.74 17.66; C108 8.99 1.68 18.18; C109 7.97 1.93 19.09; C110 7.69 3.24 19.47; C111 8.41 4.30 18.93; H112 10.02 4.87 17.63; H113 10.54 2.53 16.96; H114 9.25 0.66 17.90; H115 7.40 1.10 19.50; H116 6.91 3.42 20.21; H117 8.19 5.32 19.23"}, "rates": {"about": "Rates are by transition-state theory, from each named method's energies on r²SCAN+rVV10's structures, with a value for each temperature. The spread is the range of the methods' logarithms. rev-vdW-DF2 and optB88-vdW are close kin, so their agreement shows little. Gases are ideal, with their translation, rigid rotation, symmetry number and spin. Calculated vibrations are r²SCAN+rVV10's harmonic ones, of the whole molecule and of the surface's light atoms that it engages. A small imaginary one counts as real, and any under 50 cm⁻¹ is raised to that. Every site is taken to cover 0.2 nm², to match the calculated one, to ignore its neighbours and to trap each molecule that strikes it while it's empty. Desorption follows from that by detailed balance. “At once” marks a constant over kT/h, about 10¹³ s⁻¹, where this theory fails and no spread is given. Tunnelling, other conformers and a weakly bound molecule's free gliding are left out, so the spread isn't the whole error. These are single steps on an ideal face, and not rates of growth.", "celsius": [150, 250, 350, 450], "gas_pressure_Pa": 10, "log10_collisions_with_a_site_per_second": [4.5, 4.4, 4.4, 4.3], "the_whole_molecule": {"vibrations": "calculated", "entropy_of_adsorption_J_per_mol_K_at_250_C_and_1_bar": -133, "desorption": {"log10_prefactor_per_second_at_250_C": 15.1, "arrhenius_activation_energy_eV_at_250_C": {"r²SCAN+rVV10": 0.62, "rev-vdW-DF2": 0.48, "optB88-vdW": 0.67, "HSE06-D3(BJ)": 0.79, "ωB97M-V": 0.66}, "log10_rate_constant_per_second": {"r²SCAN+rVV10": [7.7, 9.1, 10.1, 10.7], "rev-vdW-DF2": [9.4, 10.5, 11.2, 11.7], "optB88-vdW": [7.1, 8.6, 9.7, 10.4], "HSE06-D3(BJ)": [5.8, 7.6, 8.8, 9.6], "ωB97M-V": [7.2, 8.8, 9.8, 10.5], "spread": [3.6, 2.9, 2.4, 2.1]}}, "log10_share_of_sites_taken_if_it_did_not_react": {"r²SCAN+rVV10": [-3.2, -4.7, -5.7, -6.4], "rev-vdW-DF2": [-4.9, -6.1, -6.9, -7.4], "optB88-vdW": [-2.6, -4.2, -5.3, -6.0], "HSE06-D3(BJ)": [-1.3, -3.2, -4.4, -5.3], "ωB97M-V": [-2.8, -4.3, -5.4, -6.1], "spread": [3.6, 2.9, 2.5, 2.1]}}}, "run_times": ["placing of the adsorbate's starts, by geometry alone: 3 s on 4 vCPUs (AMD EPYC).", "relaxations with a learned potential, and not DFT, 2 runs (117 atoms): 3 to 36 s each on one shared H100.", "anneals by molecular dynamics, and relaxations with a learned potential, and not DFT (117 atoms): 39 s on one shared H100.", "search for poses with the learned potential PET-MAD-S 1.6.0 and D3 (117 atoms): 2,486 s on 16 vCPUs (AMD EPYC).", "r²SCAN+rVV10 relaxation, with the learned potential PET-MAD choosing the steps, 8 runs (105 to 117 atoms): 46 to 171 s each on 16 vCPUs (AMD EPYC).", "r²SCAN+rVV10 single point, with a search for lower electronic states, 3 runs (105 to 117 atoms): 84 to 268 s each on 16 vCPUs (AMD EPYC).", "r²SCAN+rVV10 relaxation of a molecule in the DFT code, with the learned potential PET-MAD choosing the steps (12 atoms): 25 s on 8 vCPUs (AMD EPYC).", "r²SCAN+rVV10 single point of a molecule in the DFT code, with a search for lower electronic states (12 atoms): 31 s on 8 vCPUs (AMD EPYC).", "r²SCAN+rVV10 force constants by finite differences in the DFT code (117 atoms): 1,390 s on 16 vCPUs (AMD EPYC).", "r²SCAN+rVV10 force constants by finite differences in the DFT code (12 atoms): 236 s on 8 vCPUs (AMD EPYC).", "rev-vdW-DF2 single point, with a search for lower electronic states, 2 runs (105 to 117 atoms): 45 to 83 s each on 16 vCPUs (AMD EPYC).", "optB88-vdW single point, with a search for lower electronic states, 2 runs (105 to 117 atoms): 53 to 90 s each on 16 vCPUs (AMD EPYC).", "HSE06-D3(BJ) single point, with a search for lower electronic states, 2 runs (105 to 117 atoms): 22 to 25 s each on one H200.", "ωB97M-V single point, with a search for lower electronic states, 2 runs (105 to 117 atoms): 43 to 45 s each on one H200.", "rev-vdW-DF2 single point of a molecule in the DFT code, with a search for lower electronic states (12 atoms): 19 s on 8 vCPUs (AMD EPYC).", "optB88-vdW single point of a molecule in the DFT code, with a search for lower electronic states (12 atoms): 17 s on 8 vCPUs (AMD EPYC).", "HSE06-D3(BJ) single point of a molecule in the DFT code, with a search for lower electronic states (12 atoms): 25 s on 8 vCPUs (AMD EPYC).", "ωB97M-V single point of a molecule in the DFT code, with a search for lower electronic states (12 atoms): 53 s on 8 vCPUs (AMD EPYC)."]}